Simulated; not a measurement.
{"formula": "ZrCoNiIn", "space_group": "F-43m", "property": "plasma frequency and Fermi velocity", "method": {"name": "r²SCAN", "program": "The DFT code and BoltzTraP2 26.3.1", "known_error": "In our tests on 28 metals, its plasma frequencies missed the measured ones by 13% in the median and were mostly too high, most of all in the magnets Fe and FeSn, at 1.7 and 2.6 times the measured."}, "notes": ["BoltzTraP2 interpolated the bands from 120 irreducible k-points. The sums over the Fermi surface are at 300 K, without spin–orbit coupling. The plasma frequency is Drude's, unscreened. All electrons are taken to have one mean free path λ, which isn't calculated. Correlations that make electrons heavier are left out.", "These are the figures of the magnetic order that is given, and can change much with that order.", "The remaining notes are on the crystal's structure and ground state.", "r²SCAN can give a metal moments that are too large, or that the real one lacks, and can choose the wrong order."], "values": {"plasma_frequency_eV": 3.27, "rms_fermi_velocity_1e5_m_per_s": 5.62, "resistivity_times_mean_free_path_1e-16_ohm_m2": 27.7, "spin_polarisation_of_current_percent": 98}, "structure": {"cell": {"a": 6.3}, "sites": [["Zr", "4a", 0, 0, 0], ["Co", "4c", 0.25, 0.25, 0.25], ["Ni", "4d", 0.75, 0.75, 0.75], ["In", "4b", 0.5, 0.5, 0.5]], "relaxed_in": "r²SCAN", "starting_structure": "a calculated one from the Alexandria database"}, "ground_state": {"method": "r²SCAN", "program": "dft", "energy_above_hull_meV_per_atom": 0, "magnetic_order": "ferromagnetic"}, "notes_on_the_results": {"notes": ["The mean plasma frequency is 3.25 eV for the majority spin and 0.33 eV for the minority spin, which add in squares. In these sums the two spins have 0.17 and 0.03 states per eV and atom, with root-mean-square velocities of 6.08 and 1.41 × 10⁵ m/s. With one relaxation time, the current's spin polarisation is 98%, in favour of the majority spin."]}, "run_times": {"this_property": ["r²SCAN single point with band energies, 2 runs (4 atoms, 3,456 k-points, spin-polarised): 26 s (bands at 56 k-points) and 31 s (bands at 120 k-points) on 4 vCPUs (AMD EPYC).", "r²SCAN single point with band energies (4 atoms, 3,456 k-points, bands at 320 k-points, spin-polarised): 18 s on 16 vCPUs (AMD EPYC).", "BoltzTraP2, band interpolation and Boltzmann transport, 2 runs (4 atoms, 8 bands): 12 s (120 irreducible k-points) and 13 s (56 irreducible k-points) on 4 vCPUs (AMD EPYC).", "Together these used 10 vCPU-minutes."]}}